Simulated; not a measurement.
{"formula": "Eu(OH)I", "space_group": "C2/m", "property": "phonon spectrum", "method": {"name": "harmonic phonons by finite displacements in r²SCAN", "program": "The DFT code for the forces and phonopy 4.13 for the interpolation, with our own scripts for the force constants and sums", "known_error": "In our tests of r²SCAN on magnetic insulators, mostly with a U, the highest optical frequency at Γ, without any longitudinal shift, was typically 1% from the measured one and at worst 35% (17 crystals), and the entropy, which lacks the spins' part, up to 22% too low (4)."}, "notes": ["The force constants are from frozen waves at 6 distinct wavevectors, on a superlattice that is at least 8 Å across.", "The LO–TO splitting is from Born charges and ε∞ found by perturbation theory with PBEsol+U, on the crystal as relaxed in PBEsol+U, with a U of 8.8 eV on Eu, so the longitudinal modes and the highest frequency are less sure than the rest.", "The optical frequencies at Γ are without the shift of the longitudinal modes.", "On a superlattice under 10 Å across the displacements may be off by 5% or more, since it has few of the long waves on which they rest.", "The sums over the modes are given whether or not the crystal survives to each temperature, and leave out anharmonicity, thermal expansion and the spins' part.", "An instability between the calculated wavevectors could be missed, as could a weak one to a uniform strain.", "The Debye temperature is that of a Debye spectrum with the same mean frequency, and can lie far from the usual one, which rests on the sound waves.", "The dispersion's lines are in the reciprocal axes of the conventional cell, and run from Γ up to the wave that doubles the primitive cell. A point with * is interpolated, which is least sure for the lowest branches, and can make a real mode imaginary. At ζ = 0 the longitudinal modes have their shift for that direction. On a superlattice under 10 Å across, a low mode with * can be off by half or more, as one was in our test of HfVGe.", "Wavevectors q are in the reciprocal axes of the conventional cell.", "The values leave out spin–orbit coupling.", "The remaining notes are on the crystal's structure and ground state.", "r²SCAN can make the volume of a compound of divalent Eu 5% too small.", "r²SCAN puts europium's filled 4f states too high, so the real gap may be much wider than r²SCAN's.", "With spin–orbit coupling a gap in r²SCAN is usually too narrow, so it needn't be nearer the real one than the gap without.", "r²SCAN can choose the wrong magnetic order, or give one to a crystal that really has none."], "caution": "The crystal's structure or ground state is in some doubt; see the notes after the results.", "values": {"has_imaginary_modes": false, "highest_frequency_cm-1": 3748, "optical_frequencies_at_gamma_cm-1": [40, 46, 62, 74, 78, 82, 92, 93, 117, 244, 270, 288, 293, 299, 314, 559, 573, 602, 612, 3744, 3745], "highest_longitudinal_frequency_at_gamma_cm-1": 3748, "frequencies_at_zone_boundary_cm-1": {"q = (0, 0, 1/2)": [15, 28, 30, 43, 51, 62, 63, 76, 82, 88, 97, 125, 244, 271, 293, 300, 307, 314, 574, 592, 602, 612, 3744, 3746], "q = (1, 0, 0)": [30, 30, 51, 51, 57, 66, 69, 75, 79, 85, 90, 118, 245, 276, 292, 292, 301, 315, 567, 576, 598, 616, 3745, 3747], "q = (1, 0, 1/2)": [34, 36, 44, 53, 55, 58, 64, 78, 79, 88, 90, 121, 244, 279, 293, 293, 300, 314, 573, 574, 599, 616, 3745, 3746], "q = (1/2, 1/2, 0)": [43, 51, 52, 63, 72, 74, 78, 82, 82, 83, 115, 117, 239, 240, 275, 277, 339, 341, 540, 574, 612, 655, 3743, 3745], "q = (1/2, 1/2, 1/2)": [46, 46, 51, 51, 71, 72, 75, 83, 84, 85, 120, 123, 239, 240, 275, 277, 337, 337, 541, 573, 614, 647, 3744, 3745]}, "dispersion_cm-1": {"(ζ, 0, 0)": {"ζ = 0": [0, 0, 0, 40, 46, 62, 74, 80, 82, 93, 110, 117, 244, 277, 293, 299, 301, 314, 569, 573, 602, 612, 3745, 3748], "ζ = 1/4*": [9, 11, 20, 42, 46, 61, 72, 80, 81, 92, 108, 117, 244, 277, 293, 297, 302, 314, 569, 574, 601, 613, 3745, 3748], "ζ = 1/2*": [18, 20, 40, 47, 48, 59, 69, 80, 80, 90, 103, 118, 244, 277, 293, 295, 302, 314, 568, 575, 600, 614, 3745, 3748], "ζ = 3/4*": [26, 27, 48, 55, 55, 57, 67, 77, 79, 88, 95, 118, 245, 277, 293, 293, 302, 314, 568, 575, 599, 616, 3745, 3747], "ζ = 1": [30, 30, 51, 51, 57, 66, 69, 75, 79, 85, 90, 118, 245, 276, 292, 292, 301, 315, 567, 576, 598, 616, 3745, 3747]}, "(0, ζ, 0)": {"ζ = 0": [0, 0, 0, 40, 46, 74, 78, 78, 82, 92, 93, 117, 244, 270, 288, 299, 314, 327, 559, 573, 602, 667, 3744, 3745], "ζ = 1/4*": [21, 30, 40, 57, 62, 71, 79, 83, 86, 90, 103, 115, 238, 259, 274, 290, 330, 336, 549, 574, 607, 664, 3744, 3745], "ζ = 1/2*": [47, 49, 51, 63, 72, 73, 77, 82, 83, 85, 116, 117, 239, 240, 274, 277, 340, 340, 540, 574, 612, 655, 3743, 3745], "ζ = 3/4*": [38, 49, 55, 61, 65, 70, 70, 76, 81, 86, 102, 114, 238, 260, 274, 284, 328, 332, 554, 575, 608, 636, 3745, 3745], "ζ = 1": [30, 30, 51, 51, 57, 66, 69, 75, 79, 85, 90, 118, 245, 276, 292, 292, 301, 315, 567, 576, 598, 616, 3745, 3747]}, "(0, 0, ζ)": {"ζ = 0": [0, 0, 0, 40, 46, 62, 74, 82, 90, 93, 95, 117, 244, 271, 293, 299, 314, 315, 573, 591, 602, 612, 3745, 3745], "ζ = 1/8*": [5, 8, 16, 39, 46, 62, 73, 82, 89, 91, 95, 118, 244, 271, 293, 299, 314, 314, 574, 591, 602, 612, 3745, 3745], "ζ = 1/4*": [10, 16, 30, 39, 45, 62, 69, 82, 85, 89, 96, 121, 244, 271, 293, 299, 311, 314, 574, 592, 602, 612, 3745, 3745], "ζ = 3/8*": [13, 23, 33, 43, 45, 62, 66, 79, 82, 88, 96, 124, 244, 271, 293, 300, 309, 314, 574, 592, 602, 612, 3744, 3746], "ζ = 1/2": [15, 28, 30, 43, 51, 62, 63, 76, 82, 88, 97, 125, 244, 271, 293, 300, 307, 314, 574, 592, 602, 612, 3744, 3746]}}, "density_of_states": {"bin_width_cm-1": 200, "percent_of_modes": [50, 25, 9, 8, 0, 0, 0, 0, 0, 0, 0, 0, 0, 0, 0, 0, 0, 0, 8]}, "mean_frequency_cm-1": 518, "mean_frequency_by_element_cm-1": {"Eu": 87, "O": 353, "H": 1565, "I": 67}, "debye_temperature_of_the_mean_frequency_K": 994, "widest_gap_cm-1": 3076, "branch_groups": [{"branches": 12, "range_cm-1": [0, 125], "kinetic_energy_percent": {"I": 50, "Eu": 47}}, {"branches": 6, "range_cm-1": [236, 341], "kinetic_energy_percent": {"O": 89}}, {"branches": 2, "range_cm-1": [540, 592], "kinetic_energy_percent": {"H": 94}}, {"branches": 2, "range_cm-1": [598, 667], "kinetic_energy_percent": {"H": 95}}, {"branches": 2, "range_cm-1": [3743, 3748], "kinetic_energy_percent": {"H": 94}}], "zero_point_energy_meV_per_atom": 96.3, "vibrational_free_energy_meV_per_atom": {"50 K": 95, "100 K": 89, "200 K": 69, "298 K": 39, "600 K": -88, "1000 K": -310}, "vibrational_entropy_J_per_K_mol_atoms": {"50 K": 6.7, "100 K": 14.4, "200 K": 25.1, "298 K": 32.6, "600 K": 47.4, "1000 K": 58.8}, "isochoric_heat_capacity_J_per_K_mol_atoms": {"50 K": 9.0, "100 K": 13.2, "200 K": 17.7, "298 K": 19.8, "600 K": 22.0, "1000 K": 22.8}, "isochoric_specific_heat_at_298_K_J_per_g_K": 0.268, "mean_on_site_force_constant_N_per_m": {"Eu": 99, "O": 337, "H": 275, "I": 38}, "rms_displacement_along_one_axis_at_298_K_Å": {"Eu": 0.135, "O": 0.136, "H": 0.215, "I": 0.144}, "rms_displacement_along_one_axis_at_0_K_Å": {"Eu": 0.042, "O": 0.067, "H": 0.155, "I": 0.047}, "rms_displacement_by_axis_at_298_K_Å": {"Eu": {"a": 0.151, "b": 0.12, "c": 0.138}, "O": {"a": 0.136, "b": 0.123, "c": 0.156}, "H": {"a": 0.15, "b": 0.227, "c": 0.253}, "I": {"a": 0.132, "b": 0.152, "c": 0.152}}}, "structure": {"cell": {"a": 12.005, "b": 4.341, "c": 7.47, "beta": 108.24}, "sites": [["Eu", "4i", 0.2005, 0, 0.2788], ["O", "4i", 0.3407, 0, 0.5995], ["H", "4i", 0.4229, 0, 0.6096], ["I", "4i", 0.1006, 0, 0.8045]], "relaxed_in": "r²SCAN", "starting_structure": "a calculated one, made by putting other elements into a structure from the Materials Project or the Crystallography Open Database and relaxing it with the learned potential PET-OMat"}, "ground_state": {"method": "r²SCAN", "program": "dft", "energy_above_hull_meV_per_atom": 0, "magnetic_order": "ferromagnetic"}, "notes_on_the_results": {"notes": ["The zone's boundary is listed only where a wave doubles the cell. The softest mode there has 56% of its kinetic energy on Eu and 38% on I, and moves the atoms mostly along b.", "The forces are those of its calculated ferromagnetic order at 0 K.", "The remaining notes are on the crystal's structure and ground state.", "Going by its formulas, the lowest mixture of competing phases holds more trivalent Eu than the crystal does. r²SCAN binds that ion too weakly, and so puts the crystal too low against that mixture."]}, "run_times": {"this_property": ["r²SCAN single point, 65 runs (spin-polarised): from 19 s (8 atoms, 288 k-points) to 2.4 min (16 atoms, 144 k-points) on 16 vCPUs, summing to 86 min.", "PBEsol+U single point, 2 runs (8 atoms, spin-polarised): 19 s (60 k-points) and 48 s (240 k-points) on 4 vCPUs (Intel Xeon).", "PBEsol+U relaxation (8 atoms, 60 k-points, spin-polarised, 7 steps): 22 s on 4 vCPUs (Intel Xeon).", "PBEsol+U single point with band energies (8 atoms, 240 k-points, bands at 86 k-points, spin-polarised): 19 s on 16 vCPUs (Intel Xeon).", "PBEsol+U single point with band energies (8 atoms, 240 k-points, bands at 20 k-points, spin-polarised): 48 s on 4 vCPUs (Intel Xeon).", "PBEsol+U DFPT permittivity and Born charges with their ground state (8 atoms, 60 k-points, further k-points of its own for the field's response, spin-polarised): 34 s on 16 vCPUs (Intel Xeon).", "phonopy, phonon spectrum and thermal properties from given force constants (8 atoms): 4 s on 4 vCPUs (Intel Xeon).", "phonopy, phonon density of states from given force constants (8 atoms): 2 s on 4 vCPUs (Intel Xeon).", "phonopy, phonon dispersion from given force constants (8 atoms): 1 s on 4 vCPUs (Intel Xeon).", "Together these used 23 vCPU-hours."]}}